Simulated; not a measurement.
{"formula": "Ni5O4(AsO4)2", "space_group": "C2", "property": "vacancy", "of": {"defect": "Ni vacancy", "site": ["Ni", "2a", 0, 0.6637, 0], "charge": 0}, "method": {"name": "r²SCAN+U (U = 2.4 eV on Ni) supercell, relaxed in a fixed cell", "program": "dft", "known_error": ""}, "notes": ["It is in a ferrimagnetic supercell of 76 atoms that repeats every 10.0 Å.", "With a U, the energy of elemental Ni has a shift that is fitted to measured formation enthalpies.", "In the compound the chemical potential of Ni is at most its element's, and wherever it is lower, the vacancy costs less by as much.", "Only the neutral defect was calculated, though in a crystal with a gap a charged one may cost less.", "An element's sites are numbered in the order in which the structure lists them.", "The remaining notes are on the crystal's structure and ground state.", "In our tests on oxides, the gap in r²SCAN with a U missed measured ones by 0.5 eV on average, and was about as often too wide as too narrow.", "r²SCAN+U can choose the wrong magnetic order, or give one to a crystal that really has none.", "With a U, an order of the d orbitals can distort a crystal far more than it really does."], "values": {"formation_energy_with_its_atom_put_in_its_element_eV": 3.19, "element_as": "Ni's fitted energy", "change_of_net_moment_muB": 2.0}, "structure": {"cell": {"a": 9.328, "b": 8.63, "c": 5.054, "beta": 96.25}, "sites": [["Ni", "2a", 0, 0, 0], ["Ni", "2a", 0, 0.3314, 0], ["Ni", "2a", 0, 0.6637, 0], ["Ni", "2b", 0, 0.4887, 0.5], ["Ni", "2b", 0, 0.8428, 0.5], ["As", "4c", 0.1846, 0.1662, 0.5522], ["O", "4c", 0.0905, 0.4939, 0.8451], ["O", "4c", 0.0928, 0.8314, 0.8615], ["O", "4c", 0.1175, 0.1676, 0.8567], ["O", "4c", 0.1304, 0.009, 0.3735], ["O", "4c", 0.1305, 0.6623, 0.3836], ["O", "4c", 0.1309, 0.3276, 0.3768]], "relaxed_in": "r²SCAN+U (U = 2.4 eV on Ni)", "starting_structure": "a calculated one from the Materials Project"}, "ground_state": {"method": "r²SCAN+U", "program": "dft", "energy_above_hull_meV_per_atom": 96, "magnetic_order": "ferrimagnetic"}, "notes_on_the_results": {"notes": ["Of the sites that DFT relaxed, the cheapest is Ni3.", "Relaxing moves the nearest atoms: 6 O by between 0.39 Å inwards and 0.09 Å outwards. The distances that shorten by 0.4 Å or more, to under 3.6 Å, are 2 O–O from 2.38 to 1.36 Å, 4 Ni–O from 3.47 to 2.90 Å and 2 O–O from 3.76 to 3.04 Å.", "The crystal's gap in r²SCAN+U is 0.12 eV, and the vacancy leaves 1.0 holes in the valence band or near it.", "If Ni's charge in the crystal is +3, as was assumed, its vacancy leaves three holes. A U can hold them on single atoms, so relaxations were started with them on chosen atoms, and with none chosen. In the lowest, no single atom with a U takes up much of them. Of the three starts, two ended in that state. The start on 2 Ni at 3.0 Å and 1 Ni at 5.8 Å ended with them on no single atom with a U, 0.12 eV higher, and with a net moment of 8.0 μB in the cell against the lowest's 10.0. No start put a lone hole on a single anion. Other placements may be lower.", "A learned potential (PET-OMat) gave DFT its first guess. It also pushed the atoms around this vacancy to look for other minima, and the lowest that it reached in that way led DFT to the form that counts. Such a search can miss a still lower one. Two further starting structures for DFT, on one of the sites, had a new bond between two of the vacancy's anions. Those gave no clearly lower form. Also relaxed: Ni3 from a starting structure with bonded anions, 0.87 eV higher (its largest move is O's 0.50 Å and its shortest new contact is O–O at 1.37 Å); Ni3 from a starting structure with bonded anions, 0.95 eV higher (its largest move is O's 0.55 Å and its shortest new contact is O–O at 1.37 Å). Further sites were relaxed only with that potential, which puts Ni5 and Ni4 higher, though it can misrank them, but can't rule out Ni1 and Ni2.", "The remaining notes are on the crystal's structure and ground state.", "The crystal's relaxation began in space group C2/m with 19 atoms in the primitive cell, and didn't keep that symmetry."]}, "run_times": {"this_property": ["The learned potential PET-OMat, relaxations of a supercell with a vacancy (75 atoms, 5 defect positions): 3.5 min on 16 vCPUs (AMD EPYC).", "r²SCAN+U relaxation in a fixed cell, 10 runs (16 k-points, spin-polarised): from 1.7 min (75 atoms, 8 steps) to 9.2 min (75 atoms, 17 steps) on 16 vCPUs (AMD EPYC), summing to 44 min.", "r²SCAN+U single point, 3 runs (spin-polarised): from 20 s (19 atoms, 64 k-points) to 4.6 min (75 atoms, 60 k-points) on 16 vCPUs (AMD EPYC), summing to 5.9 min.", "Together these used 14 vCPU-hours.", "Its runs, timed or not, include those on the perfect crystal, but not any shared ones behind its element's energy."]}}